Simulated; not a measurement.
{"formula": "Hf12In3Al", "space_group": "P4/mmm", "property": "plasma frequency and Fermi velocity", "method": {"name": "r²SCAN", "program": "The DFT code and BoltzTraP2 26.3.1", "known_error": "In our tests on 28 metals, its plasma frequencies missed the measured ones by 13% in the median and were mostly too high, most of all in the magnets Fe and FeSn, at 1.7 and 2.6 times the measured."}, "notes": ["BoltzTraP2 interpolated the bands from 1024 irreducible k-points. The sums over the Fermi surface are at 300 K, without spin–orbit coupling. The plasma frequency is Drude's, unscreened. All electrons are taken to have one mean free path λ, which isn't calculated. Correlations that make electrons heavier are left out."], "structure": {"cell": {"a": 4.392, "c": 17.545}, "sites": [["Hf", "1a", 0, 0, 0], ["Hf", "1b", 0, 0, 0.5], ["Hf", "2g", 0, 0, 0.2524], ["Hf", "4i", 0, 0.5, 0.1263], ["Hf", "4i", 0, 0.5, 0.3795], ["In", "1c", 0.5, 0.5, 0], ["In", "2h", 0.5, 0.5, 0.2525], ["Al", "1d", 0.5, 0.5, 0.5]], "relaxed_in": "r²SCAN", "starting_structure": "a calculated one from the Alexandria database"}, "values": {"plasma_frequency_eV": 3.12, "rms_fermi_velocity_1e5_m_per_s": 3.3, "resistivity_times_mean_free_path_1e-16_ohm_m2": 17.5, "lowest_plasma_frequency_eV": 3.02, "highest_plasma_frequency_eV": 3.17, "resistivity_times_mean_free_path_along_best_axis_1e-16_ohm_m2": 16.7, "resistivity_times_mean_free_path_along_worst_axis_1e-16_ohm_m2": 19.3}, "ground_state": {"method": "r²SCAN", "program": "dft", "energy_above_hull_meV_per_atom": 5, "magnetic_order": "none"}, "notes_on_the_results": {"notes": ["The plasma frequency is 3.17 eV in the ab plane and 3.02 along c, with a root mean square of 3.12. On their own k-mesh, these sums have 0.73 states per eV and atom at the Fermi level.", "The resistivity times λ is 16.7 × 10⁻¹⁶ Ω m² in the ab plane and 19.3 along c, with a harmonic mean of 17.5."]}, "run_times": {"this_property": ["r²SCAN single point with band energies, 9 runs (16 atoms, 243 k-points): from 15 s (bands at 40 k-points) to 1.7 min (bands at 320 k-points) on 16 vCPUs, summing to 7.8 min.", "BoltzTraP2, band interpolation and Boltzmann transport, 5 runs (16 atoms): from 3 s (13 bands, 40 irreducible k-points) to 9 s (12 bands, 1,024 irreducible k-points) on 4 vCPUs (Intel Xeon), summing to 22 s.", "Together these used 2.1 vCPU-hours."]}}